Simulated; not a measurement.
{"formula": "Si", "space_group": "Cmcm", "property": "Seebeck coefficient against doping and temperature", "of": {"carriers": "electrons"}, "method": {"name": "Boltzmann equation at a constant relaxation time, on r²SCAN's bands with spin–orbit coupling", "program": "The DFT code and BoltzTraP2 26.3.1", "known_error": "In our tests on 18 doped crystals with gaps under 1 eV in r²SCAN, it missed 76 measured coefficients by 24 μV/K in the median, and nine in ten by under 100. Our checks add no k-points between the lines that a note describes, so a value can occasionally be off by several times what they show, above all where many bands cross near an edge, as in a supercell."}, "notes": ["Each mass is that of one parabolic band with as many electrons and the same conductivity or Seebeck coefficient. Those are of the electrons alone, and count the undoped crystal's own among them.", "The values without an axis are for grains of all orientations side by side.", "While one sign of carrier conducts, the coefficient depends on how the relaxation time changes with energy, and not on its length. The second set of values has scattering in proportion to the density of states, which in doped crystals missed measurements by more, nearly always falling short, and sometimes had the wrong sign.", "The highest power factor is sought among the dopings of 10¹⁷ to 10²¹ per cm³ that give the coefficient the carriers' own sign, and leave the Fermi level within 0.5 eV of the gap.", "Doping only moves the Fermi level in the static crystal's bands, which is crude at 10²¹ per cm³. Phonon drag and polarons are left out, and whether the crystal can be so doped or so heated isn't calculated."], "caution": "Some of these results are doubtful; see the notes after them.", "structure": {"cell": {"a": 3.83, "b": 10.719, "c": 12.685}, "sites": [["Si", "8f", 0, 0.0287, 0.0906], ["Si", "8f", 0, 0.2427, 0.0549], ["Si", "8f", 0, 0.4287, 0.1573]], "relaxed_in": "r²SCAN", "starting_structure": "a calculated one from the Materials Project"}, "values": {"net_doping_per_cm3": [1e+18, 1e+19, 1e+20, 1e+21], "seebeck_coefficient_microvolt_per_K": {"300 K": [-525, -327, -136, -35], "600 K": [-592, -401, -208, -66], "900 K": [-264, -437, -256, -93]}, "seebeck_coefficient_with_scattering_by_density_of_states_microvolt_per_K": {"300 K": [-508, -312, -126, -18], "600 K": [-550, -374, -178, -34], "900 K": [76, -369, -214, -49]}, "seebeck_coefficient_by_axis_microvolt_per_K": {"a": {"300 K": [-529, -331, -138, -31], "600 K": [-593, -400, -205, -60], "900 K": [-293, -434, -250, -86]}, "b": {"300 K": [-497, -300, -115, -46], "600 K": [-580, -394, -210, -80], "900 K": [-106, -437, -271, -104]}, "c": {"300 K": [-540, -342, -145, -46], "600 K": [-622, -432, -241, -89], "900 K": [-292, -482, -302, -129]}}, "conductivity_over_relaxation_time_1e18_per_ohm_m_s": {"300 K": [0.088, 0.88, 8.6, 79], "600 K": [0.085, 0.85, 8.4, 77], "900 K": [0.19, 0.84, 8.1, 74]}, "conductivity_over_relaxation_time_by_axis_1e18_per_ohm_m_s": {"a": {"300 K": [0.22, 2.2, 21, 180], "600 K": [0.21, 2.1, 21, 180], "900 K": [0.45, 2.0, 20, 170]}, "b": {"300 K": [0.037, 0.36, 3.0, 35], "600 K": [0.031, 0.3, 2.9, 34], "900 K": [0.087, 0.31, 2.9, 32]}, "c": {"300 K": [0.012, 0.12, 1.2, 22], "600 K": [0.013, 0.13, 1.4, 21], "900 K": [0.036, 0.16, 1.6, 21]}}, "undoped_seebeck_coefficient_microvolt_per_K": {"600 K": -41, "900 K": -52}, "undoped_seebeck_coefficient_with_scattering_by_density_of_states_microvolt_per_K": {"600 K": 380, "900 K": 245}, "undoped_seebeck_coefficient_by_axis_microvolt_per_K": {"a": {"600 K": -101, "900 K": -89}, "b": {"600 K": 202, "900 K": 119}, "c": {"600 K": 9, "900 K": -67}}, "undoped_conductivity_over_relaxation_time_1e18_per_ohm_m_s": {"600 K": 0.011, "900 K": 0.17}, "undoped_conductivity_over_relaxation_time_by_axis_1e18_per_ohm_m_s": {"a": {"600 K": 0.025, "900 K": 0.4}, "b": {"600 K": 0.0057, "900 K": 0.091}, "c": {"600 K": 0.0018, "900 K": 0.033}}, "undoped_carriers_of_each_sign_per_cm3": {"600 K": 6.2e+16, "900 K": 1.1e+18}, "fermi_level_above_the_conduction_band_bottom_eV": {"300 K": [-0.1, -0.04, 0.04, 0.3], "600 K": [-0.24, -0.12, 0.02, 0.29], "900 K": [-0.37, -0.23, -0.03, 0.27]}, "conductivity_mass_in_electron_masses": {"300 K": [0.32, 0.32, 0.33, 0.36], "600 K": [0.33, 0.33, 0.34, 0.37], "900 K": [0.34, 0.34, 0.35, 0.38]}, "seebeck_mass_in_electron_masses": {"300 K": [1.3, 1.3, 1.1, 1.2], "600 K": [1.1, 1.1, 1.1, 1.1], "900 K": [1.1, 1.1, 1.1, 1.1]}, "highest_power_factor_over_relaxation_time_1e10_W_per_m_K2_s": {"300 K": 16, "600 K": 40, "900 K": 71}, "doping_at_that_power_factor_per_cm3": {"300 K": 7e+19, "600 K": 3e+20, "900 K": 5e+20}, "seebeck_coefficient_at_that_power_factor_microvolt_per_K": {"300 K": -163, "600 K": -129, "900 K": -140}, "gap_of_these_bands_eV": 0.69}, "ground_state": {"method": "r²SCAN", "program": "dft", "energy_above_hull_meV_per_atom": 110, "magnetic_order": "none"}, "notes_on_the_results": {"notes": ["The undoped crystal's own electrons and holes change the coefficient by 10 μV/K or more up to 10¹⁹ per cm³ at 900 K, and the second set's often at heavier doping and lower temperature too. Those values hang on the gap, and on giving electrons and holes the same relaxation time. r²SCAN usually makes a gap too narrow. HSE06 gives these bands a gap of 1.03 eV.", "The bands have a gap of 0.69 eV, against a gap of 0.70 eV without spin–orbit coupling.", "The sums count the calculated bands' states within 1.2 eV of the band edges, with BoltzTraP2's limit on the Fermi function's argument (fd._FD_XMAX) set to 60. For the second set, our script finds the mean squared velocity at each energy in bins of 0.005 meV, on up to eight randomly shifted k-meshes.", "BoltzTraP2 interpolated the bands from 468 k-points that symmetry leaves distinct, and misses further points near the edges by about 1 meV. The crystal's lattice planes lie up to 12.7 Å apart, so each k-point near a band edge was put on a line of 12 across the zone, at right angles to those planes. As a check, the sums were repeated with lines of half as many, and with a Fourier series that is smoother from one line to the next, each time with other random shifts. That changes the given tables of Seebeck coefficients and conductivities by 4% or less, with a coefficient's size taken as at least 86 μV/K and at most 500.", "The undoped values hang on the gap, and the coefficient above all on the assumption that electrons and holes have the same relaxation time. At 600 and 900 K the two sets disagree even in its sign, so the bands alone don't settle it. At 600 K they hold only for a perfect crystal, since a real one's defects can outnumber so few carriers. At 300 K so few carriers cross the gap that they aren't given.", "The remaining notes are on the crystal's structure and ground state.", "Another structure of this formula, a measured one (COD 4104917) in space group Fd-3m, lies 110 meV per atom below the crystal.", "At its size, the gap in r²SCAN is typically 20 to 40% too narrow, by our tests, and can be under half the real one."]}, "run_times": {"this_property": ["r²SCAN+SOC single point with band energies, 4 runs (12 atoms, 80 k-points): from 13 s (bands at 40 k-points) to 1.8 min (bands at 201 k-points) on 16 vCPUs, summing to 2.7 min.", "BoltzTraP2, band interpolation and Boltzmann transport, 3 runs (12 atoms, 9 bands): from 9 s (381 irreducible k-points) to 13 s (468 irreducible k-points) on 4 vCPUs (AMD EPYC), summing to 33 s.", "Together these used 45 vCPU-minutes."]}}